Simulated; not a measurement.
{"formula": "GdScGe", "space_group": "I4/mmm", "property": "magnetic moments under pressure", "method": {"name": "r²SCAN, from cells of slightly less and more volume with the shape and atoms relaxed, at 0 K", "program": "dft", "known_error": "In our tests of r²SCAN on three strongly magnetic metals, the net moment's fall with pressure was within 12% of the measured one in two of them, but three times too small in YFe₂, and in 29 crystals whose d ln m/d ln V was 1 or more, another meta-GGA found no magnetic order in half, and typically differed by a factor of two in the rest."}, "notes": ["The remaining notes are on the crystal's structure and ground state.", "A real form can lie above another if it is made at high pressure or temperature. DFT can also misrank two forms, as r²SCAN puts rutile above anatase, and hcp Co above bcc.", "r²SCAN can choose the wrong magnetic order in a metal."], "caution": "The crystal's structure or ground state is in some doubt; see the notes after the results.", "structure": {"cell": {"a": 4.25, "c": 15.673}, "sites": [["Gd", "4e", 0, 0, 0.1782], ["Sc", "4c", 0, 0.5, 0], ["Ge", "4e", 0, 0, 0.3753]], "relaxed_in": "r²SCAN", "starting_structure": "a calculated one from the Materials Project"}, "values": {"log_moment_slope_with_log_volume": 0.02, "hydrostatic_bulk_modulus_GPa": 74.2}, "ground_state": {"method": "r²SCAN", "program": "dft", "energy_above_hull_meV_per_atom": 21, "magnetic_order": "ferromagnetic"}, "notes_on_the_results": {"notes": ["With 2% less and more volume (steps of 0.02 in ln V), and the shape and atoms relaxed, in the same magnetic order, the pressure changes by +1.54 and −1.43 GPa, which is a bulk modulus of 74.2 GPa. Each 1% of volume changes a by 0.36% and c by 0.28%.", "The integral of the spin density's size, which is 2.79 μB per atom, changes by −0.04% when squeezed and by +0.03% when stretched, so d ln m/d ln V is 0.02. The net moment changes by +0.005 and −0.005 μB per formula unit.", "The remaining notes are on the crystal's structure and ground state.", "The crystal lies 21 meV per atom above another structure of this formula, one from our own calculations in space group Pnma."]}, "run_times": {"this_property": ["r²SCAN relaxation in a fixed cell, 5 runs (6 atoms, 800 k-points, spin-polarised): from 14 s (1 step) to 34 s (4 steps) on 16 vCPUs (AMD EPYC), summing to 1.8 min."]}}